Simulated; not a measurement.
{"film": "amorphous In–Zn oxide (In:Zn = 1:2)", "defect": "one or two trapped holes", "series": "Trapped holes in amorphous In–Zn oxide (In:Zn = 1:2), from site to site", "method": "Plane-wave PAW DFT in our DFT code, at the one k-point (¼, ¼, ¼) and at the film's own fixed lattice. r²SCAN found the structures, with the middle of a smooth cutoff at 330 eV in the searches and then at 540 eV. HSE06, DD-PBE0 and HISS are single points at those structures, at 510 eV. DD-PBE0 has 1/ε∞ = 0.249 of exact exchange, by the film's calculated ε∞, and HISS is a double range-separated hybrid. An even number of electrons was relaxed without spin, and then tested for a lower magnetic state in r²SCAN, but not in the hybrids. \"HSE06, relaxed\" is no single point, but has each structure converged again in HSE06. At each charge DFT relaxed starting structures about the site. Where a first round of those gave a form of the wanted sort, with an even number of electrons, a learned potential proposed more. The lowest form of that sort was taken, which needn't be the lowest in the cell. Where hops were searched, it then settled, step by step, into any lower minimum that it reaches with its charge kept, either over less than 0.2 eV or, if that minimum is no hop away, by a way no higher than its lowest hop. The film wasn't annealed about it. No atom comes or goes, and charge 0 is the perfect film. At +2 two O are bonded, as a peroxide. The first starts lay within about 3.5 Å of the chosen O, and were followed wherever they relaxed to. At +1 one hole is trapped, within 4.2 Å of the chosen O, and may lie on other atoms. A single hole counts as trapped if two atoms have at least 0.45 of its spin in r²SCAN, by Hirshfeld's moments. r²SCAN tends to spread a hole, and to distort the film too little about it. It may find none where a hybrid would, and the hybrids' single points may bind one too weakly. That, or a missed form, would make the correlation energy U too low. So a hole was also relaxed in HSE06 directly, with the metals pushed back from one O near the defect, and the spin set there. It began from r²SCAN's lowest minimum, or from the form with no hole, and r²SCAN's starts may include its result. In \"HSE06, relaxed\", levels and comparisons between sites take the lower of the two forms, unless that hole went over 4.2 Å away. Where it's over 0.1 eV the lower, those comparisons leave out the other methods' values that involve this charge, as a film's means always do. They leave out those values in every method where HSE06's hole didn't stay at the defect, and r²SCAN's lies over 0.2 eV above one that spread or went elsewhere. A formation energy has the Fermi level at the same method's conduction edge and has Kumagai and Oba's correction for a charge's images. A level (q/q′) is the Fermi level at which those charges' lowest forms tie. Unless they say otherwise, levels are counted from the same method's conduction edge in the perfect cell, with its atoms at rest, so a positive one is in the band. The valence edge is that cell's highest filled level, and a level under it means that the holes would rather be in the band. Two charges' forms may lie at different places, and what is calculated from both then includes the energy of that move. The edges are from a 2×2×2 mesh through Γ. Electrons that spread over more than a quarter of the atoms are the band's, and give no value. Atoms' charges and spins, lengths and harmonic wavenumbers are r²SCAN's, the last with all but the defect's own atoms held. A free energy adds the ideal gases, those atoms' modes and an O₂'s spin states, less the chosen O's three modes for each O of the film that those atoms include or replace, and no other change in the film's vibrations or edges. To see whether the glass itself had relaxed, each of r²SCAN's forms was undone and relaxed, which can miss a gain. A form one hop away wasn't, and may include one. It's the end of a hop that was recorded, and others may end lower. In, Ga and Zn count as bonded to O, F or N within 2.65, 2.35 and 2.5 Å, and to Cl within 0.35 more. Two anions are bonded within 2.1 Å, or 2.3 with Cl. A metal's count of O leaves out an added O₂. Its bond to O is broken or made if it passes that length by 0.15 Å on both sides. Coordinates are in Å from the middle of the defect's anions, or from the O that has most of a lone hole, as are a form's distances to the chosen site and to other forms. The film's change leaves out any atom that is added or taken out, with its bonds.", "film's_making": "The film is modelled by 7 cubic, periodic and stoichiometric cells of 156 atoms, with no surface and no hydrogen of their own. A learned potential cooled each from a melt, at 10 K/ps from 1,900 to 700 K, at no pressure. 1 more of this film's cells was dropped for beginning to crystallise. r²SCAN relaxed the cells to zero pressure, though a cube keeps a shear stress of about 1 GPa, and aged them: it put a vacancy (neutral, and +2) or a proton at each O, or a hydride beside each metal atom, relaxed, undid that and relaxed again, and kept any form that was over 0.04 eV lower with no O–O or metal–metal bond. A wider search can still find lower ones. A sputtered or ALD film isn't made so, and its structure may differ.", "known_errors": "At 30 sites of ten such defects in three compositions, r²SCAN's search was repeated with up to twice the starts and other random shakes. Of their 55 forms, 51 kept their energy within 0.05 eV. The other four differed by 0.3 to 0.5 eV (20 to 35% of r²SCAN's mean gap), two each way, so a search can miss a lower form. In cells four times as large, relaxed again in r²SCAN at the lower cutoff and with no new search, 55 formation energies moved by 0.13 eV, and 39 levels by 0.12 (root mean squares; both about 9% of that gap). Those of charged added O, of two holes and of two trapped electrons moved by up to 0.5. One lone hole spread further there. At the same structures, 16 r²SCAN levels differed in VASP by 0.04 eV, and 47 formation energies by 0.08 (root mean squares; 3 and 6% of that gap). From each method's conduction edge, 27 two-electron levels of added O, and of N, F or Cl in an O's place, lay on average 0.60 eV higher in r²SCAN than in the RPA with G₀W₀'s edge, and 0.42 higher in HSE06 (20 and 14% of G₀W₀'s gap). DD-PBE0's and HISS's differed from the RPA's by 2 and 4% of it (root mean squares).", "lab_check": "No energy or level of this defect in an amorphous film was compared with a measurement, so those and their trends with composition are unchecked. We found no sound measured energy of a peroxide of In, Ga or Zn. In crystals, the enthalpies of making Li₂O₂, SrO₂ and BaO₂ from their metals' oxides and O₂ were compared with measured ones, at 298 K and with r²SCAN's harmonic modes. HSE06's were too high by 0.29 eV for each added O (a root mean square; 49% of their size), which misses our bar of 0.2 eV, DD-PBE0's by 49%, HISS's by 41% and r²SCAN's by 27%. HSE06's changes between metals were off by 17% of the measured changes, within our bar of 50%. In crystalline β-Ga₂O₃ a spin resonance is put down to a hole that traps itself on one O, though that is disputed. r²SCAN's search found none there, which is a miss. HSE06's direct relaxation was added after that, and so doesn't count, but traps one, with its level 0.14 eV (3% of the gap) over the valence edge. HSE06's gap of amorphous InGaZnO₄ is 21% under measured ones, and DD-PBE0's and HISS's are 8 to 9% over.", "cell": {"atoms": "In24 Zn48 O84", "side_Å": 12.61, "film's_density_g/cm³": 6.17}, "site": "cell 6, site 76, an O that was chosen for having the largest share of its cell's highest filled level in r²SCAN", "that_O_in_the_perfect_film": {"its_metals_(and_how_many_O_each_has)": "Zn at 1.93 Å (4 O), Zn at 1.97 Å (4 O), Zn at 2.00 Å (5 O), Zn at 2.03 Å (4 O)", "Bader_charge_e": -1.27, "electron's_potential_energy_over_the_mean_at_O_eV": 0.25, "atoms_within_3.5_Å_of_it_xyz": "O 0.00 0.00 0.00; Zn -0.82 -1.72 0.28; Zn 0.77 0.37 1.78; Zn -1.73 0.35 -0.94; Zn 1.85 -0.70 -0.47; O 1.93 -1.23 1.45; O -1.47 -1.62 -1.62; O 0.83 2.32 1.57; O -2.33 1.91 0.22; Zn 0.06 -1.55 -2.84; O -1.91 -1.61 2.06; O 1.68 -2.23 -1.64; Zn -1.19 2.58 1.72; O -1.62 1.57 -2.51; O 3.29 0.49 -0.86"}, "cell's_gap_eV": {"r²SCAN": 1.11, "HSE06": 2.24, "DD-PBE0": 2.92, "HISS": 3.13, "HSE06, relaxed": 2.27}, "calculated_static_permittivity_in_the_correction": 14.1, "charges": [{"charge": "+2", "starting_structures": "54, of which 4 shared their charge with a band, or had no bond to hold it", "it_is": "a peroxide ion", "bonds": ["O–O at 1.509 Å"], "its_anions": [{"atom": "O", "its_metals_(and_how_many_O_each_has)": "Zn at 2.08 Å (4 O), Zn at 2.20 Å (4 O), Zn at 2.22 Å (4 O)", "Bader_charge_e": -0.72}, {"atom": "O", "its_metals_(and_how_many_O_each_has)": "Zn at 2.16 Å (4 O), In at 2.22 Å (5 O)", "Bader_charge_e": -0.69}], "from_the_chosen_site_Å": 3.97, "film's_change": {"furthest_move": "Zn by 1.63 Å", "move_over_0.5_Å": "1 Zn and 2 O", "bonds_broken": "3 Zn–O", "bonds_made": "1 Zn–O"}, "atoms_within_3.5_Å_xyz": "O -0.13 -0.31 -0.68; O 0.13 0.31 0.68; Zn 0.40 0.95 -2.25; Zn -2.31 -0.21 -0.88; In 0.53 -1.40 2.03; Zn 0.36 2.46 0.64; Zn -0.25 -2.52 -0.72; Zn 2.37 -1.08 -1.20; O 2.15 -1.85 0.56; O 0.29 2.73 -1.29; O -2.82 -1.25 0.66; O -0.55 -2.97 1.13; O -2.88 1.62 -0.78", "its_own_atoms'_wavenumbers_cm⁻¹": [782, 469, 348, 275, 222, 184], "formation_energy_eV": {"r²SCAN": 2.83, "HSE06": 3.33, "DD-PBE0": 3.94, "HISS": 4.41, "HSE06, relaxed": 3.36}, "of_which_the_images'_correction_in_r²SCAN_eV": 0.42}, {"charge": "+1", "starting_structures": "12, of which 12 trapped their charge on other atoms", "no_form_in_r²SCAN": "r²SCAN found none here.", "the_hole_as_it_relaxed_in_HSE06_directly,_with_that_method's_lengths_and_spins": {"atoms_with_at_least_0.1_of_the_hole's_spin": [{"atom": "O", "its_metals_(and_how_many_O_each_has)": "Zn at 1.96 Å (4 O), Zn at 1.97 Å (4 O), Zn at 2.05 Å (4 O), Zn at 2.33 Å (5 O)", "spin": 0.49}, {"atom": "O", "its_metals_(and_how_many_O_each_has)": "Zn at 1.98 Å (4 O), Zn at 1.99 Å (4 O), Zn at 2.00 Å (4 O), Zn at 2.01 Å (4 O)", "spin": 0.3, "from_the_first_Å": 2.46}], "from_the_chosen_site_Å": 0.23, "from_the_other_charges'_forms_Å": {"+2": 4.0}, "film's_change": {"furthest_move": "O by 0.23 Å"}, "formation_energy_eV": {"HSE06, relaxed": 2.1}}}], "levels_from_the_conduction_edge_eV": {"(+2/0)": {"r²SCAN": -1.42, "HSE06": -1.66, "DD-PBE0": -1.97, "HISS": -2.2, "HSE06, relaxed": -1.68}, "(+2/+1)": {"HSE06, relaxed": -1.26}, "(+1/0)": {"HSE06, relaxed": -2.1}}, "those_levels_over_the_valence_edge_eV": {"(+2/0)": {"r²SCAN": -0.31, "HSE06": 0.57, "DD-PBE0": 0.95, "HISS": 0.92, "HSE06, relaxed": 0.59}, "(+2/+1)": {"HSE06, relaxed": 1.0}, "(+1/0)": {"HSE06, relaxed": 0.17}}, "correlation_energy_U,_the_second_electron's_level_less_the_first's_eV": {"HSE06, relaxed": -0.84}, "notes": ["In r²SCAN the level (+2/0) is under the valence edge, so that charge's holes would rather be in the band."], "note_on_the_runs": "A run of rough relaxations has up to four, with the time of all and the steps of the longest.", "run_times": ["rough r²SCAN relaxations of a search, in our DFT code, 35 runs (156 atoms): 70 to 2,220 s each on 4 vCPUs (AMD EPYC, Intel Xeon).", "relaxations with a learned potential, and not DFT (156 atoms): 6 s on one shared H100.", "r²SCAN relaxation and single point, in our DFT code (156 atoms): 122 s on 8 vCPUs (AMD EPYC).", "single points in HSE06, DD-PBE0, HISS, with the search for lower states, in our DFT code (156 atoms): 34 s on one H100.", "HSE06 relaxation and single point, in our DFT code, 2 runs (156 atoms): 20 to 61 s each on one H100.", "r²SCAN force constants by finite differences, in our DFT code, 2 runs (156 atoms): 130 to 350 s each on 8 vCPUs (AMD EPYC).", "r²SCAN relaxation and single point, in our DFT code (156 atoms): 10 s on one H200.", "single points in HSE06, DD-PBE0, HISS, with the search for lower states, in our DFT code (156 atoms): 33 s on one H200.", "HSE06 relaxation and single point, in our DFT code (156 atoms): 28 s on one H200.", "single points in r²SCAN, HSE06, DD-PBE0, HISS, with the search for lower states, in our DFT code (156 atoms): 98 s on one H200.", "single points in HSE06, with the search for lower states, in our DFT code (156 atoms): 31 s on one H200."]}